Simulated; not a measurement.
{"formula": "NiPt3Si4", "space_group": "P2_1/m", "property": "dilute substitutional solute", "of": {"solute": "Sb"}, "method": {"name": "r²SCAN supercell, relaxed in a fixed cell and corrected for its strain", "program": "dft", "known_error": "In pure non-magnetic metals, plain r²SCAN missed 22 measured heats of solution by 0.13 eV on average and up to 0.5, 32 changes of volume by 0.6 Å³ and up to 3.8, with transition metals' the worst, and 18 bindings with a vacancy by 0.07 eV and up to 0.2, and all three heats at saturation were 0.3 to 0.7 eV too high; no compound was checked."}, "notes": ["One atom of Sb took the place of one of Si or Pt or Ni in a supercell of 96 atoms that repeats every 11.0 Å, and the atoms were relaxed in the fixed cell. Each of eight unlike sites was calculated.", "No site between the atoms was calculated. Each relaxation kept its starting symmetry, so a lower form with less would have been missed. Zero-point motion and the entropy of vibrations are left out.", "An element's sites are numbered in the order in which the structure lists them.", "The values leave out spin–orbit coupling."], "values": {"replaces": "Si", "site": ["Si", "2e", 0.8422, 0.25, 0.5395], "heat_of_solution_from_its_element_eV": 0.92, "chemical_potential_of_the_replaced_atom_for_that_heat_from_its_element_eV": -0.37, "heat_of_solution_at_saturation_eV": 1.21, "change_of_volume_Å3_per_solute_atom": 9.7}, "structure": {"cell": {"a": 5.475, "b": 3.542, "c": 11.809, "beta": 90.08}, "sites": [["Ni", "2e", 0.002, 0.25, 0.3491], ["Pt", "2e", 0.5013, 0.25, 0.9006], ["Pt", "2e", 0.503, 0.25, 0.4035], ["Pt", "2e", 0.9995, 0.25, 0.841], ["Si", "2e", 0.306, 0.25, 0.7001], ["Si", "2e", 0.3152, 0.25, 0.217], ["Si", "2e", 0.82, 0.25, 0.0419], ["Si", "2e", 0.8422, 0.25, 0.5395]], "relaxed_in": "r²SCAN", "starting_structure": "an ordered model of a disordered alloy, made by putting other elements into a structure from the Materials Project or the Crystallography Open Database and relaxing it with the learned potential PET-OMat"}, "ground_state": {"method": "r²SCAN", "program": "dft", "energy_above_hull_meV_per_atom": 5, "magnetic_order": "none"}, "notes_on_the_results": {"notes": ["Its heat of solution on Si4 is 0.92 eV, counted from rhombohedral Sb (space group R-3m). That is for the growth of the host that favours the solute most, with a chemical potential, counted from the element at 0 K, of −0.37 eV for Si, in equilibrium with solid PtSi from the Materials Project and solid Ni₂Si from the Materials Project. It would be 1.30 eV on Si2, 1.30 eV on Si1, 1.46 eV on Si3, 3.61 eV on Pt1, 3.61 eV on Ni, 3.66 eV on Pt3 and 3.85 eV on Pt2, in the growth that favours each. So those differences aren't site preferences. In a growth in which the host is poorest in Si, the Sb prefers the site of Si4 to that of Pt1 by 2.98 eV. In a growth in which the host is poorest in Pt, the Sb prefers the site of Si4 to that of Pt1 by 2.39 eV. In a growth in which the host is poorest in Ni, the Sb prefers the site of Si4 to that of Pt1 by 2.39 eV. At saturation the heat on Si4 is 1.21 eV, with chemical potentials, counted from the elements at 0 K, of −0.29 eV for Sb and −0.37 eV for Si, in equilibrium with solid PtSi from the Materials Project, solid Ni₂Si from the Materials Project and solid PtSb₂ from the Materials Project. The higher that is, the less dissolves.", "Relaxing moves the nearest atoms: 3 Ni by 0.08 to 0.18 Å outwards; 3 Pt by 0.10 Å outwards on average; 2 Si by 0.12 Å outwards on average. By the cell's stress and the host's bulk modulus, each atom of Sb would swell the crystal by 9.7 Å³, or 68% of a mean atom's volume. For the fixed cell's strain, 0.03 eV has been taken off its energy there. For so large a misfit, larger cells changed the heats by up to 0.2 eV in our tests. No moment was put on the solute."]}, "run_times": {"this_property": ["Choice of a supercell: 2 s on 16 vCPUs (Intel Xeon).", "r²SCAN single point, 19 runs: from 23 s (16 atoms, 648 k-points) to 7.4 min (96 atoms, 108 k-points) on 16 vCPUs (AMD EPYC), summing to 68 min.", "r²SCAN relaxation in a fixed cell, 16 runs (96 atoms, 12 k-points): from 76 s (4 steps) to 3.4 min (11 steps) on 16 vCPUs (AMD EPYC), summing to 31 min.", "Together these used 26 vCPU-hours.", "Its runs, timed or not, include those on the perfect crystal, but not any shared ones behind its elements' energies and its competing phases."]}}